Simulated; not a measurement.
{"formula": "ZrH2I6", "space_group": "C2/c", "property": "electric field gradients and quadrupole couplings", "method": {"name": "r²SCAN+rVV10", "program": "dft", "known_error": "In our tests on 74 crystals, 83 quadrupole couplings of various elements lay typically 10% from the measured ones, and within 25% four times in five, though small ones can be far off."}, "notes": ["The gradients are for atoms at rest. Vzz is the tensor's principal value of largest size. A coupling is the size of eQVzz/h, for the isotope's tabulated quadrupole moment Q (Stone, IAEA, INDC(NDS)-0833, 2021). A site's number counts its element's sites in the structure's order.", "Spin–orbit coupling is left out, which can move the gradients at and beside I. In our tests it moved some heavy elements' by next to nothing, and Bi's in Bi₂Se₃ by over half.", "Our tests had no ²H.", "The remaining notes are on the crystal's structure and ground state.", "The gap of a halide in r²SCAN+rVV10 is typically 25 to 35% too narrow, by our tests.", "With spin–orbit coupling a gap in r²SCAN+rVV10 is usually too narrow, so it needn't be nearer the real one than the gap without."], "structure": {"cell": {"a": 14.295, "b": 12.658, "c": 7.053, "beta": 96.72}, "sites": [["Zr", "4e", 0, 0.1054, 0.25], ["H", "8f", 0.127, 0.4783, 0.4465], ["I", "8f", 0.1151, 0.0739, 0.6085], ["I", "8f", 0.1222, 0.2465, 0.1223], ["I", "8f", 0.1309, 0.4058, 0.6404]], "relaxed_in": "r²SCAN+rVV10", "starting_structure": "a calculated one from the Alexandria database"}, "values": {"sites": {"Zr": {"Vzz_1e21_V_per_m2": -1.94, "asymmetry": 0.37, "isotope": "91Zr", "quadrupole_coupling_size_MHz": 8.26, "highest_NQR_line_MHz": 2.41}, "H": {"Vzz_1e21_V_per_m2": 1.3, "asymmetry": 0.03, "isotope": "2H", "quadrupole_coupling_size_MHz": 0.09, "highest_NQR_line_MHz": 0.068}, "I1": {"Vzz_1e21_V_per_m2": -25.0, "asymmetry": 0.33, "Vzz_axis": "at 86° to its shortest bond (to Zr)", "isotope": "127I", "quadrupole_coupling_size_MHz": 415, "highest_NQR_line_MHz": 122}, "I2": {"Vzz_1e21_V_per_m2": 17.0, "asymmetry": 0.52, "Vzz_axis": "towards a neighbouring Zr", "isotope": "127I", "quadrupole_coupling_size_MHz": 283, "highest_NQR_line_MHz": 81.0}, "I3": {"Vzz_1e21_V_per_m2": 90.6, "asymmetry": 0.14, "Vzz_axis": "towards a neighbouring H", "isotope": "127I", "quadrupole_coupling_size_MHz": 1506, "highest_NQR_line_MHz": 450}}}, "ground_state": {"method": "r²SCAN+rVV10", "program": "dft", "energy_above_hull_meV_per_atom": 19, "magnetic_order": "none"}, "notes_on_the_results": {"notes": ["By Löwdin's projections, I1's p orbital along the axis of Vzz holds 1.85 electrons, and the two across it 1.69 each on average; I2's p orbital along the axis of Vzz holds 1.65 electrons, and the two across it 1.80 each on average; I3's p orbital along the axis of Vzz holds 1.23 electrons, and the two across it 1.95 each on average. These counts move charge from anions to cations, so they compare only between sites with like neighbours, and to about 0.03 electron. In our tests such counts followed large changes of a gradient, but not always those of about 10%."]}, "run_times": {"this_property": ["r²SCAN+rVV10 single point with electric field gradients (18 atoms, 64 k-points): 24 s on 16 vCPUs (Intel Xeon).", "r²SCAN+rVV10 single point (18 atoms, 64 k-points): 12 s on 16 vCPUs (AMD EPYC).", "Together these used 9.6 vCPU-minutes."]}}